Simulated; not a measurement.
{"formula": "LiYGa4", "space_group": "P-6m2", "property": "Seebeck coefficient against doping and temperature", "of": {"carriers": "electrons"}, "method": {"name": "Boltzmann equation at a constant relaxation time, on HSE06's bands with spin–orbit coupling, as our own script fitted them to its levels and r²SCAN's", "program": "The DFT code and BoltzTraP2 26.3.1", "known_error": "In our tests on five undoped semimetals at 300 K, it had the wrong sign in two, and missed the measured coefficients by 8 to 79 μV/K, while it gave another, Fe₂VAl, a false gap of about 1 eV. In later tests with the DFT code on ScAs and WSi₂, whose bands overlap by over 1 eV, it had the right signs, and missed their small coefficients by up to 7 μV/K. Our only test on a doped crystal whose bands overlap by over 0.1 eV in r²SCAN was Cu₃SbSe₄, which is really a semiconductor, and there it missed measured coefficients by up to 370 μV/K."}, "notes": ["BoltzTraP2 interpolated the bands from 727 k-points that symmetry leaves distinct, and misses further points near the edges by about 3 meV.", "Each mass is that of one parabolic band with as many electrons and the same conductivity or Seebeck coefficient. Those are of the electrons alone, and count the undoped crystal's own among them.", "The values without an axis are for grains of all orientations side by side.", "While one sign of carrier conducts, the coefficient depends on how the relaxation time changes with energy, and not on its length. The second set of values has scattering in proportion to the density of states, which in doped crystals missed measurements by more, nearly always falling short, and sometimes had the wrong sign. Among undoped semimetals it had the measured sign in CoSi, NbP, NbAs, TaAs and ScAs, but on r²SCAN's bands not in Fe₂VAl.", "Doping only moves the Fermi level in the static crystal's bands, which is crude at 10²¹ per cm³. Phonon drag and polarons are left out, and whether the crystal can be so doped or so heated isn't calculated."], "caution": "Some of these results are doubtful; see the notes after them.", "values": {"net_doping_per_cm3": [1e+18, 1e+19, 1e+20, 1e+21], "seebeck_coefficient_microvolt_per_K": {"300 K": [-14, -14, -15, -27], "600 K": [-25, -26, -29, -48], "900 K": [-33, -33, -39, -64]}, "seebeck_coefficient_with_scattering_by_density_of_states_microvolt_per_K": {"300 K": [-2, -2, -3, 21], "600 K": [7, 7, 4, 18], "900 K": [20, 19, 17, 19]}, "seebeck_coefficient_by_axis_microvolt_per_K": {"a": {"300 K": [-11, -12, -13, -30], "600 K": [-21, -22, -26, -52], "900 K": [-29, -30, -37, -67]}, "c": {"300 K": [-22, -22, -22, -19], "600 K": [-36, -37, -38, -37], "900 K": [-43, -43, -48, -56]}}, "conductivity_over_relaxation_time_1e18_per_ohm_m_s": {"300 K": [72, 73, 77, 130], "600 K": [75, 75, 79, 130], "900 K": [79, 79, 83, 130]}, "conductivity_over_relaxation_time_by_axis_1e18_per_ohm_m_s": {"a": {"300 K": [80, 81, 84, 140], "600 K": [83, 83, 87, 140], "900 K": [88, 88, 92, 140]}, "c": {"300 K": [57, 57, 62, 110], "600 K": [58, 59, 63, 100], "900 K": [61, 61, 64, 100]}}, "undoped_seebeck_coefficient_microvolt_per_K": {"300 K": -14, "600 K": -25, "900 K": -33}, "undoped_seebeck_coefficient_with_scattering_by_density_of_states_microvolt_per_K": {"300 K": -2, "600 K": 7, "900 K": 20}, "undoped_seebeck_coefficient_by_axis_microvolt_per_K": {"a": {"300 K": -11, "600 K": -21, "900 K": -29}, "c": {"300 K": -22, "600 K": -36, "900 K": -43}}, "undoped_conductivity_over_relaxation_time_1e18_per_ohm_m_s": {"300 K": 72, "600 K": 75, "900 K": 79}, "undoped_conductivity_over_relaxation_time_by_axis_1e18_per_ohm_m_s": {"a": {"300 K": 80, "600 K": 83, "900 K": 88}, "c": {"300 K": 57, "600 K": 58, "900 K": 61}}, "undoped_carriers_of_each_sign_per_cm3": {"300 K": 2.6e+20, "600 K": 2.8e+20, "900 K": 3.1e+20}, "fermi_level_above_the_conduction_band_bottom_eV": {"300 K": [0.18, 0.18, 0.21, 0.41], "600 K": [0.18, 0.18, 0.2, 0.39], "900 K": [0.16, 0.16, 0.19, 0.37]}, "conductivity_mass_in_electron_masses": {"300 K": [0.2, 0.2, 0.21, 0.26], "600 K": [0.21, 0.21, 0.22, 0.27], "900 K": [0.23, 0.23, 0.24, 0.29]}, "seebeck_mass_in_electron_masses": {"300 K": [0.76, 0.76, 0.76, 1.2], "600 K": [0.8, 0.8, 0.81, 1.2], "900 K": [0.89, 0.89, 0.91, 1.2]}, "highest_power_factor_over_relaxation_time_1e10_W_per_m_K2_s": {"300 K": 9.6, "600 K": 30, "900 K": 53}, "doping_at_that_power_factor_per_cm3": {"300 K": 1e+21, "600 K": 1e+21, "900 K": 1e+21}, "seebeck_coefficient_at_that_power_factor_microvolt_per_K": {"300 K": -27, "600 K": -48, "900 K": -64}, "overlap_of_these_bands_eV": 0.75}, "structure": {"cell": {"a": 4.297, "c": 6.911}, "sites": [["Li", "1a", 0, 0, 0], ["Y", "1b", 0, 0, 0.5], ["Ga", "2h", "1/3", "2/3", 0.1891], ["Ga", "2i", "2/3", "1/3", 0.2769]], "relaxed_in": "r²SCAN", "starting_structure": "a measured one from the Crystallography Open Database"}, "ground_state": {"method": "r²SCAN", "program": "dft", "energy_above_hull_meV_per_atom": 0, "magnetic_order": "none"}, "notes_on_the_results": {"notes": ["The bands are r²SCAN's, corrected by a fit to HSE06's own levels at 70 k-points. Near the edges the fit misses a point that is left out of it by about 18 meV, on average.", "The bands have an overlap of 0.75 eV, against an overlap of 0.66 eV in r²SCAN with spin–orbit coupling. A narrow gap or an overlap can change much with the method, and these results with it.", "Within 0.3 eV of their bottom, the conduction bands have minima at M (3 valleys) and at H (2 valleys, 0.01 eV higher). Valleys with a barrier of under 15 meV between them count as one.", "If the real crystal has a gap, even HSE06 may leave it too narrow or closed, since the structure was relaxed without one, which can move the bonds that set it.", "The undoped crystal's own electrons and holes change the coefficient by 10 μV/K or more up to 10²⁰ per cm³ at 300 K, up to 10²¹ at 600 K and up to 10²¹ at 900 K, and the second set's often at heavier doping and lower temperature too. Those values hang on the overlap, and on giving electrons and holes the same relaxation time.", "The undoped values hang on the overlap, and the coefficient above all on the assumption that electrons and holes have the same relaxation time. At 600 and 900 K the two sets disagree even in its sign, so the bands alone don't settle it.", "The highest power factor is sought among the dopings of 10¹⁷ to 10²¹ per cm³ that give the coefficient the carriers' own sign, and leave the Fermi level within 0.5 eV of the overlap. At 300, 600 and 900 K it is still rising at one of those limits. At 300, 600 and 900 K its coefficient is under 100 μV/K in size, so the carriers' own conduction of heat would leave a poor thermoelectric."]}, "run_times": {"this_property": ["r²SCAN+SOC single point with band energies, 11 runs (6 atoms, 600 k-points): from 8 s (bands at 10 k-points) to 21 s (bands at 111 k-points) on 16 vCPUs (AMD EPYC), summing to 2.7 min.", "Gaussian-process model of a hybrid's correction to the bands, 5 runs: 2 to 4 s each on 4 vCPUs (Intel Xeon), summing to 16 s.", "HSE06+SOC single point with band energies, 4 runs (6 atoms, 75 k-points, light settings): from 86 s (bands at 14 k-points) to 1.9 min (bands at 18 k-points) on 16 vCPUs (AMD EPYC), summing to 6.3 min.", "BoltzTraP2, band interpolation and Boltzmann transport (6 atoms, 16 bands, 727 irreducible k-points): 66 s on 4 vCPUs (Intel Xeon).", "BoltzTraP2, band interpolation and search for valleys (6 atoms, 16 bands, 727 irreducible k-points): 41 s on 4 vCPUs (Intel Xeon).", "Together these used 2.5 vCPU-hours."]}}